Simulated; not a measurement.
{"formula": "Sc4C2S", "space_group": "Cmcm", "property": "magnetic ground state among collinear orders", "method": {"name": "r²SCAN", "program": "dft", "known_error": "On metals with no moment on V to Ni or in an f shell in our tests, it told rightly whether a magnet has a net moment or is an antiferromagnet in 4 of 7, gave moments to 7 of 18 that have no magnetic order, and made weak magnets' moments several times too large. Its competing phases and elements may have used any of our builds. Put on one zero, their energies agreed within 0.13 meV per atom in nine of ten, but about one magnetic run in fifty ended in another state."}, "notes": ["The moments are spins alone, and a site's is that within a sphere whose radius is about 0.4 of its atom's shortest bond.", "A label such as Sc2 counts that element's sites, in the structure's order."], "caution": "Some of these results are doubtful; see the notes after them.", "values": {"magnetic_order": "antiferromagnetic", "kind_of_order_is_decided_in_this_method": true, "net_moment_μB_per_formula_unit": 0.0, "site_moments_μB": {"Sc2": [0.13, -0.13], "Sc3": [0.06, -0.06]}, "list_of_orders": [{"order": "the ground state's order (spins opposed in all of the Sc2–Sc2 pairs at 5.85 Å and none at 5.88 Å)", "energy_meV_per_magnetic_atom": -24}, {"order": "spins opposed in all of the Sc2–Sc2 pairs at 5.85 Å and all at 5.88 Å", "energy_meV_per_magnetic_atom": -24}, {"order": "spins opposed in all of the Sc2–Sc2 pairs at 5.85 Å and half at 5.88 Å", "energy_meV_per_magnetic_atom": -23}, {"order": "parallel spins", "energy_meV_per_magnetic_atom": 0}]}, "structure": {"cell": {"a": 3.409, "b": 11.19, "c": 11.389}, "sites": [["Sc", "4a", 0, 0, 0], ["Sc", "4c", 0, 0.4351, 0.25], ["Sc", "8f", 0, 0.2602, 0.608], ["C", "8f", 0, 0.366, 0.0623], ["S", "4c", 0, 0.1089, 0.25]], "relaxed_in": "r²SCAN", "starting_structure": "a calculated one from the Alexandria database"}, "ground_state": {"method": "r²SCAN", "program": "dft", "energy_above_hull_meV_per_atom": 52}, "notes_on_the_results": {"notes": ["By their coarse meshes of k-points, the list's energies can be several meV off.", "Spins are parallel out to 3.41 Å, and opposed in all of the Sc2–Sc2 pairs at 5.85 Å and in none at 5.88 Å. The spins form alternating (100) layers, 1.7 Å apart. Only some starts reach its moments, and DFT often gives such a metal moments that the real one lacks, so this one's may not be real.", "This is the lowest state found from ten collinear starts. The list's distances and energies, per magnetic atom, are from rougher runs with fewer k-points, on the structure relaxed from parallel spins. With the full k-points, and relaxed only where that promised a gain, this state lies 24 meV per magnetic atom below parallel spins. Relaxing this order promised next to no gain, so its structure is the one to which the parallel start relaxed. The list leaves out the state without moments, which lies at +86. The atoms that count as magnetic here are 1/4 of the Sc."]}}